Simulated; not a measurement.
{"formula": "Ba4Ag3Au", "space_group": "Pm", "property": "orbital make-up of the electronic states", "method": {"name": "r²SCAN, with Löwdin's projections of the states", "program": "our DFT code", "known_error": "In our tests on 61 crystals, our DFT code and VASP agreed within 0.05 eV on a centre and 1 point on a share nine times in ten, but another choice of orbitals often changes a share by 10 to 60% of itself, and typically moves a centre by 0.1 eV, or by 0.3 for an early metal's d and 0.7 for a metal's p."}, "notes": ["Our DFT code projects the states on free atoms' orbitals, made orthogonal by Löwdin's method, and our own script averages over energy, so counts and shares are approximate.", "A shell's centre is the mean energy of the middle 80% of its filled states, over all its element's atoms, and its marks are the means around their 10% and 90% points. Its count includes its share of the bonds, so a formally empty shell has one too.", "Energies are from the Fermi level, and states are counted down to −12 eV, or −17 for Ba 5p. A shell may have gaps between its marks, so its centre is a mean and needn't be a level. Weight in a distant band can pull a mark far out, and the centre too.", "Densities of states are of both spins, and are converged to about 5%, except beside narrow peaks and in dips. Those at the Fermi level are averaged over about 0.1 eV, so beside a steep edge they take in its tail.", "The rest of the states lies in shells that aren't named, such as most elements' outer s, or in no orbital, as between the atoms. Most metals' empty p shells aren't projected on, so their neighbours' counts and shares take in part of that weight.", "The empty d shell of Ba is projected on for the shares, and not for the counts.", "The d shell of Ba is wide enough to take in part of the neighbours' states, so its weight at the Fermi level can be too high.", "These states are calculated without spin–orbit coupling, which would split Au 5d and Ba 5p."], "structure": {"cell": {"a": 6.592, "b": 4.956, "c": 8.668, "beta": 90.14}, "sites": [["Ba", "1a", 0, 0, 0], ["Ba", "1a", 0.2295, 0, 0.4883], ["Ba", "1b", 0.4899, 0.5, 0.8617], ["Ba", "1b", 0.7294, 0.5, 0.3552], ["Ag", "1a", 0.4849, 0, 0.1423], ["Ag", "1a", 0.7484, 0, 0.6448], ["Ag", "1b", 0.9739, 0.5, 0.7102], ["Au", "1b", 0.2383, 0.5, 0.2132]], "relaxed_in": "r²SCAN", "starting_structure": "a calculated one from the Open Quantum Materials Database"}, "values": {"filled_shells": {"Ba 5p": {"electrons_per_atom": 6.0, "centre_eV": -14.44, "lower_mark_eV": -14.7, "upper_mark_eV": -14.3}, "Ag 4d": {"electrons_per_atom": 9.9, "centre_eV": -4.98, "lower_mark_eV": -5.4, "upper_mark_eV": -4.4}, "Au 5d": {"electrons_per_atom": 9.8, "centre_eV": -4.54, "lower_mark_eV": -5.3, "upper_mark_eV": -4.2}}, "states_at_the_fermi_level_per_eV_per_atom": 0.64, "mean_states_per_eV_per_atom_in_ranges_from_the_fermi_level": {"−1.5 to 0 eV": 0.34, "−0.3 to 0 eV": 0.57, "0 to 0.3 eV": 0.75, "0 to 1.5 eV": 1.2}, "shares_at_the_fermi_level_percent": {"Ba 5d": 65, "Ag 4d": 1, "Au 5d": 1, "the rest": 33}, "states_at_the_fermi_level_per_eV_per_atom_of_its_element": {"Ba 5d": 0.84, "Ag 4d": 0.024, "Au 5d": 0.038}}, "ground_state": {"method": "r²SCAN", "program": "our DFT code", "energy_above_hull_meV_per_atom": 0, "magnetic_order": "none"}, "notes_on_the_results": {"notes": ["Within 1.5 eV of the Fermi level the density of states, per eV and atom and averaged over about 0.1 eV, is highest (2.03) at +1.15 eV. Within 1.5 eV of the Fermi level it is lowest (0.008) at −1.25 eV."]}, "run_times": {"this_property": ["Our DFT code, r²SCAN single point with density of states, 2 runs (8 atoms, 168 k-points, 1,040-point k-mesh for the density of states): 64 to 79 s each on 16 vCPUs (AMD EPYC).", "Of these, the runs added for the analysis of the shells (methods run: r²SCAN) used 21 vCPU-minutes.", "Of these, the runs added for the analysis of the Fermi level (methods run: r²SCAN) used 17 vCPU-minutes.", "A calculation may also rest on runs that weren't added for it."]}}